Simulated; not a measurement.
{"formula": "Ba4Si23", "space_group": "Pm-3n", "property": "orbital make-up of the electronic states", "method": {"name": "r²SCAN, with Löwdin's projections of the states", "program": "our DFT code", "known_error": "In our tests on 61 crystals, our DFT code and VASP agreed within 0.05 eV on a centre and 1 point on a share nine times in ten, but another choice of orbitals often changes a share by 10 to 60% of itself, and typically moves a centre by 0.1 eV, or by 0.3 for an early metal's d and 0.7 for a metal's p."}, "notes": ["Our DFT code projects the states on free atoms' orbitals, made orthogonal by Löwdin's method, and our own script averages over energy, so counts and shares are approximate.", "A shell's centre is the mean energy of the middle 80% of its filled states, over all its element's atoms, and its marks are the means around their 10% and 90% points. Its count includes its share of the bonds, so a formally empty shell has one too.", "Energies are from the Fermi level, and states are counted down to −17 eV. A shell may have gaps between its marks, so its centre is a mean and needn't be a level. Weight in a distant band can pull a mark far out, and the centre too.", "Densities of states are of both spins, and are converged to about 5%, except beside narrow peaks and in dips. Those at the Fermi level are averaged over about 0.1 eV, so beside a steep edge they take in its tail.", "The rest of the states lies in shells that aren't named, such as most elements' outer s, or in no orbital, as between the atoms. Most metals' empty p shells aren't projected on, so their neighbours' counts and shares take in part of that weight.", "The empty d shell of Ba is projected on for the shares, and not for the counts.", "The d shell of Ba is wide enough to take in part of the neighbours' states, so its weight at the Fermi level can be too high.", "These states are calculated without spin–orbit coupling, which would split Ba 5p.", "The remaining notes are on the crystal's structure and ground state.", "The measured crystal that matches it was made under high pressure, and may be only metastable at normal pressure."], "values": {"filled_shells": {"Ba 5p": {"electrons_per_atom": 6.0, "centre_eV": -14.49, "lower_mark_eV": -14.7, "upper_mark_eV": -12.9}, "Si 3p": {"electrons_per_atom": 3.0, "centre_eV": -4.62, "lower_mark_eV": -9.6, "upper_mark_eV": -1.7}}, "states_at_the_fermi_level_per_eV_per_atom": 0.58, "mean_states_per_eV_per_atom_in_ranges_from_the_fermi_level": {"−1.5 to 0 eV": 0.2, "−0.3 to 0 eV": 0.66, "0 to 0.3 eV": 0.5, "0 to 1.5 eV": 0.56}, "shares_at_the_fermi_level_percent": {"Si 3p": 53, "Ba 5d": 26, "the rest": 21}, "states_at_the_fermi_level_per_eV_per_atom_of_its_element": {"Ba 5d": 1.03, "Si 3p": 0.36}}, "structure": {"cell": {"a": 10.354}, "sites": [["Ba", "2a", 0, 0, 0], ["Ba", "6c", 0.25, 0, 0.5], ["Si", "6d", 0.25, 0.5, 0], ["Si", "16i", 0.1854, 0.1854, 0.1854], ["Si", "24k", 0, 0.1211, 0.3065]], "relaxed_in": "r²SCAN", "starting_structure": "a measured one from the Crystallography Open Database"}, "ground_state": {"method": "r²SCAN", "program": "our DFT code", "energy_above_hull_meV_per_atom": 71, "magnetic_order": "none"}, "notes_on_the_results": {"notes": ["Within 1.5 eV of the Fermi level the density of states, per eV and atom and averaged over about 0.1 eV, is highest (0.76) at −0.10 eV. Unaveraged, it is under 0.002, as in a gap or a very light band, from about −2.12 to −0.97 eV."]}, "run_times": {"this_property": ["Our DFT code, r²SCAN single point with density of states, 2 runs (54 atoms, 4×4×4 k-mesh, 7×7×7 k-mesh for the density of states): 59 to 71 s each on 16 vCPUs (AMD EPYC).", "Of these, the runs added for the analysis of the shells (methods run: r²SCAN) used 16 vCPU-minutes.", "Of these, the runs added for the analysis of the Fermi level (methods run: r²SCAN) used 19 vCPU-minutes.", "A calculation may also rest on runs that weren't added for it."]}}